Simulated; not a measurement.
{"formula": "Sr2Fe(BO3)2", "space_group": "C2/m", "property": "refractive index and optical absorption", "method": {"name": "r²SCAN+U by independent particles, moved to HSE06's gap, without excitons, local fields, phonons or spin–orbit coupling", "program": "dft", "known_error": "We have no test on magnets, and in our tests on 54 other crystals with direct gaps over 1.2 eV, it missed the refractive index measured below the gap by 3% on average."}, "notes": ["In a magnet one shift for all transitions is crude, and those within an ion's own shell, which colour many such crystals, are missing.", "The onsets share the error of HSE06's gap. In our tests on 44 magnetic insulators of 3d metals, HSE06 missed the measured gap, mostly an edge of absorption, by 0.7 eV on average, and was usually too wide.", "The remaining notes are on the crystal's structure and ground state.", "In our tests on oxides, the gap in r²SCAN with a U missed measured ones by 0.5 eV on average, and was about as often too wide as too narrow.", "r²SCAN+U can choose the wrong magnetic order, or give one to a crystal that really has none."], "caution": "The crystal's structure or ground state is in some doubt; see the notes after the results.", "structure": {"cell": {"a": 9.216, "b": 5.114, "c": 6.188, "beta": 118.74}, "sites": [["Sr", "4i", 0.2085, 0, 0.69], ["Fe", "2a", 0, 0, 0], ["B", "4i", 0.4449, 0, 0.2406], ["O", "4i", 0.2786, 0, 0.161], ["O", "8j", 0.0319, 0.2678, 0.2785]], "relaxed_in": "r²SCAN+U (U = 2.5 eV on Fe)", "starting_structure": "a calculated one from the Alexandria database"}, "values": {"refractive_index_at_long_wavelengths": 1.78, "electronic_permittivity": 3.18, "refractive_index_at_589_nm": 1.81, "refractive_index_at_589_nm_by_polarisation": {"at 13° from c": 1.76, "at 17° from a": 1.83, "at 6° from b": 1.83}, "birefringence_at_long_wavelengths": 0.063, "birefringence_at_589_nm": 0.068, "abbe_number": 51, "onset_of_direct_absorption_at_1_per_μm_eV": 5.17, "onset_above_band_gap_eV": 1.48, "onset_of_direct_absorption_at_10_per_μm_eV": 6.02, "direct_absorption_at_589_nm_per_μm": 0, "efficiency_of_an_ideal_solar_cell_0.5_μm_thick_by_direct_absorption_percent": 0.0}, "ground_state": {"method": "r²SCAN+U", "program": "dft", "energy_above_hull_meV_per_atom": 0, "magnetic_order": "antiferromagnetic"}, "notes_on_the_results": {"notes": ["Every transition is moved up by 0.61 eV, which makes the least direct gap 3.83 eV, as in HSE06. The band gap in HSE06 is 3.69 eV, and without phonons nothing is absorbed between the two.", "The transition across r²SCAN+U's least direct gap is forbidden or nearly so: its Kane energy 2|p|²/m is under 0.01 eV. The first transition at that point whose mean Kane energy is 1 eV or more lies 2.87 eV higher.", "Direct absorption that is under 1 per μm, but can still matter in a thick piece, begins at the least direct gap of 3.83 eV.", "Some polarisation reaches 1 per μm at 5.15 eV, and at 5.71 eV all of them do, a spread of 0.56 eV. The first polarisation lies at 31° from b and the last nearly perpendicular to the ab plane, 82° apart. In between, the strongest absorption falls back to 1.4 per μm, at 5.32 eV.", "Up to 11 eV, the mean ε₂, smoothed, has peaks of 0.89 at 6.1 eV, 3.9 at 9.2 eV and 4.0 at 10.0 eV.", "The remaining notes are on the crystal's structure and ground state.", "The lowest calculated mixture of competing phases rests on the fitted energy of Fe, with which that metal's compounds are usually off by 0.1 eV for each of its atoms, and seldom by over 0.3. Alloys and other metal-rich compounds of Fe are left out in r²SCAN+U, and one of them might lower the mixture."]}, "run_times": {"this_property": ["HSE06 single point with band energies (22 atoms, 24 k-points, bands at 6 k-points, spin-polarised): 2.4 min on 16 vCPUs (AMD EPYC).", "r²SCAN+U single point with independent-particle optics, 2 runs (22 atoms, 150 k-points, spin-polarised): 1.8 min (1 k-point for the optics, 63 empty bands) and 35 min (89 empty bands) on 16 vCPUs (AMD EPYC).", "Together these used 10 vCPU-hours."]}}